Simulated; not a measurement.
{"step": "IrH(PF3)4* → Ir(PF3)4* + H*", "covered_by": "O*, 8 in the cell, or 5.0 a nm²", "face": "Ir(111)", "about": "Part of a network of reactions for the thermal atomic layer deposition of Ir on itself. The slab was cut from the crystal at rev-vdW-DF2's lattice (a = 3.859 Å), and is 11.1 Å thick, with its lowest 67% of atoms held. In rev-vdW-DF2's tests of this slab with Cl, CO and an adatom, a finer k-mesh than the energies' moved an energy of adsorption by up to 0.02 eV (1.0%), a wider cell (where the site was the same) by 0.05 eV (2.3%), and more held layers by 0.06 eV (2.9%), where the percentages are of those energies' mean size.", "method": "Plane-wave PAW DFT in our DFT code. rev-vdW-DF2 made the structures and vibrations, from starts that learned potentials proposed, and r²SCAN+rVV10, optB88-vdW and RPBE are single points on those structures. optB88-vdW is close kin to rev-vdW-DF2, so their agreement shows little. RPBE has no dispersion, so it binds large fragments too weakly, to the slab and to each other. A star marks what is adsorbed. Energies are electronic, with no zero-point energy unless they say so. PET-MAD ran with D3 dispersion. The slab is Ir150, with its lowest 100 atoms held, in a cell of 1.61 nm² by 30 Å, with a dipole correction. Its k-mesh is 2×2 shifted for structures and 3×3 shifted for energies, which are extrapolated from a Gaussian smearing of 0.2 eV. Each energy had a search for lower electronic states. rev-vdW-DF2's also tested for a magnet, and the other methods have spin only where it found one. In a bond or a structure the slab's atoms are marked (s) and the layer's (l), and z is from the slab's highest atom under the layer alone. Atoms count as bonded within 1.22 times the sum of their covalent radii plus 0.1 Å, and hollows of different stacking aren't told apart. Wavenumbers are with the slab held still, so by the reduced mass the stretch of a bond to one of its atoms is too low, by up to about half where that atom is much the lighter. The layer is held still too, so the stretch of a heavy atom's bond to one of its light atoms can be several times too low. The layer's copies are spectators, and whatever the equation names is added to them. Every structure has that same count, which stay whole on the slab but are arranged anew, and its energy is taken against the layer alone, as its own search arranged it, which needn't be the lowest way. What is added can squeeze the spectators into the rest of a small cell, which can cost more than on a wide face at this coverage. Only a metal atom that is added, bare or in a complex, may bond to spectators, and not if one of its ligands is their like. Any other bond to one counts as another species, and so as another step. Whether such a layer would form, or last at a process's temperature, isn't tested here. Each reactant and product is at its lowest found, in a cell of its own with the whole layer. But IrH(PF3)4* was sought by landing the free molecule, so a lower form may lie behind a barrier. A path may pass through such a form, and the values still count from the given one.", "the_layer_alone_in_rev-vdW-DF2": {"copies_by_their_bonds": {"O to 3 Ir": 8}}, "search": "The learned potential PET-MAD began 18 scans and 40 guesses with the bonds half made, tried tops in 112 further arrangements of the spectators, and refined the lowest. DFT tried 2 of its lowest paths, and a lower one may exist. Moves between sites, of the spectators too, are taken to be faster than the step.", "known_errors": ["Against 15 barriers of small molecules on Ru, Rh, Ir and NiAl, derived from measurements (three are those of functionals that match molecular beams, one of them RPBE), the mean absolute error was 0.41 eV (46% of the mean size) in rev-vdW-DF2, 0.50 (55%) in r²SCAN+rVV10, 0.35 (39%) in optB88-vdW and 0.16 (18%) in RPBE. On average rev-vdW-DF2 put the 7 from the gas 0.56 eV (77%) too low, the 5 splittings on the surface 0.29 eV (31%) too low and the 3 recombinations 0.28 eV (22%) too high. In rev-vdW-DF2, 29 differences between them of over 0.2 eV (0.87 on average) were 58% off, and 86% had the right sign. So rev-vdW-DF2 missed our pass mark (0.2 eV and 25%, with differences under 50% off and 85% right in sign). RPBE met it. Trends between faces are barely tested. No measured case had a halogen, a precursor or a large ligand, or was on Mo or a silicide.", "In all 26 whole reactions that were checked against tabulated enthalpies (of metal halides, carbonyls and RuO₄), all four methods put the way from the gaseous precursor to the film too far uphill, by a mean 1.6 to 1.9 eV a molecule (47% to 57% of the mean size). Their spread doesn't show this error, and how it's shared among the steps is unknown.", "That check is of clean faces. Among spectators only two values were checked, water's binding among O on Ru and CO's barrier to burning among O on Rh (with 0.44 of a layer, against the measured 0.5), and the mean absolute error was 0.18 eV (20% of the mean size) in rev-vdW-DF2, 0.33 (37%) in r²SCAN+rVV10, 0.18 (21%) in optB88-vdW and 0.27 (30%) in RPBE. These are too few for a pass.", "A lower arrangement may exist. A fragment that is no step's reactant has seldom had such a start.", "Of 161 random states and tops on covered faces, a search twice as long from another seed found one lower by over 0.1 eV for 29 (18%), by 1.12 eV at most, and only a higher one for 25. It found one for 1 of the 2 that had none.", "In 14 random cases with no spin in the narrower cells, VASP's r²SCAN+rVV10 gave the saddles' heights over their two ends within 0.008 eV of this program's on average (1.0% of their mean size), and 0.04 eV at worst."], "outcome": "The top is a saddle that was converged on DFT's forces, with a negative curvature along its mode. DFT relaxations from its two sides gave the structures before and after it. Those could stop at 0.05 eV/Å, so either may be a shelf and no true minimum. The saddle's mode hardly changes the reacting Ir–H distance, so it's mainly another motion, such as a turn, a slide or an approach to the slab.", "top_above_the_reactants_eV": {"covered": {"rev-vdW-DF2": 0.51, "r²SCAN+rVV10": 0.05, "optB88-vdW": 0.54, "RPBE": 1.61, "range": "1.56 eV, 230% of their mean size (0.49 eV without RPBE)"}}, "top_above_the_free_molecule_eV": {"covered": {"rev-vdW-DF2": -0.17, "r²SCAN+rVV10": -0.92, "optB88-vdW": -0.41, "RPBE": 2.06, "range": "2.98 eV, 335% of their mean size (0.75 eV without RPBE)", "signs": "differ, but only by RPBE's"}}, "top_above_the_products_eV": {"covered": {"rev-vdW-DF2": 0.37, "r²SCAN+rVV10": 0.81, "optB88-vdW": 0.11, "RPBE": -0.5, "range": "1.31 eV, 293% of their mean size (0.70 eV without RPBE)"}}, "reaction_energy_eV": {"covered": {"rev-vdW-DF2": 0.13, "r²SCAN+rVV10": -0.75, "optB88-vdW": 0.43, "RPBE": 2.12, "range": "2.87 eV, 335% of their mean size (1.18 eV without RPBE)", "signs": "differ"}, "clean": {"rev-vdW-DF2": -1.1, "r²SCAN+rVV10": -1.9, "optB88-vdW": -0.82, "RPBE": 0.64}}, "rates": {"about": "By transition-state theory, at kT/h over the highest in free energy of the top and the two sides, with no tunnelling, diffusion or count of equivalent paths. Where two fragments meet, a constant is per site, and is to be multiplied by both coverages. The adsorbate's atoms vibrate harmonically on a rigid slab, with imaginary modes and those under 50 cm⁻¹ raised to that, which understates the entropy of what is loosely bound. They leave out the layer's own vibrations and the entropy of its arrangements.", "°C": [200, 300, 400], "forward": {"rev-vdW-DF2_zero_point_change_to_the_top_eV": -0.05, "rev-vdW-DF2_prefactor_over_the_top_at_300_°C_per_s": "2.9e+11", "log10_rate_constant_per_s": {"rev-vdW-DF2": [6.6, 7.5, 8.1], "r²SCAN+rVV10": [11.5, 11.5, 11.5], "optB88-vdW": [6.3, 7.2, 7.8], "RPBE": [-11.6, -7.6, -4.8], "range": [23.1, 19.1, 16.3], "range_without_RPBE": [5.2, 4.3, 3.7]}}, "backward": {"rev-vdW-DF2_zero_point_change_to_the_top_eV": -0.01, "rev-vdW-DF2_prefactor_over_the_top_at_300_°C_per_s": "8.4e+13", "log10_rate_constant_per_s": {"rev-vdW-DF2": [10.1, 10.8, 11.2], "r²SCAN+rVV10": [5.5, 7.0, 8.0], "optB88-vdW": [12.9, 13.1, 13.1], "RPBE": [13.0, 13.1, 13.1], "range": [7.5, 6.1, 5.1], "range_without_RPBE": [7.4, 6.1, 5.1]}}, "from_the_gas": {"about": "Of an ideal gas that is trapped at every collision, and then either leaves or takes this step, on 15 sites a nm². It assumes a free way to where the path begins, which may be a ready hole in the layer, so the real chance may be orders of magnitude lower.", "collisions_per_site_and_s_at_10_Pa": [3500.0, 3100.0, 2900.0], "log10_chance_per_collision_if_the_way_in_is_free": {"rev-vdW-DF2": [-4.7, -4.9, -5.0], "r²SCAN+rVV10": [0.0, 0.0, -0.1], "optB88-vdW": [-2.2, -2.8, -3.3], "RPBE": [-34.9, -30.0, -26.4], "range": [34.9, 30.0, 26.3], "range_without_RPBE": [4.7, 4.9, 4.9]}}}, "in_rev-vdW-DF2": {"apart": {"IrH(PF3)4*": "it lies clear of the slab", "Ir(PF3)4*": "Ir to 3 Ir; F to 1 Ir (×3); P to 1 Ir (×3)", "H*": "H to 1 Ir"}, "along_the_path": {"before": {"eV_against_the_top_on_the_structures_mesh": -0.02, "parting_Ir1–H18_Å": 1.91, "bonded": "H to 2 Ir"}, "top": {"eV_against_the_top_on_the_structures_mesh": 0.0, "parting_Ir1–H18_Å": 1.92, "bonded": "H to 2 Ir"}, "after": {"eV_against_the_top_on_the_structures_mesh": -0.01, "parting_Ir1–H18_Å": 2.36, "bonded": "H to 3 Ir"}}, "at_the_top": {"bonds_to_the_slab_Å": {"H18–Ir(s)": [1.87, 1.91]}, "own_bonds_Å": {"Ir1–P3": 2.26, "F2–P3": 1.55, "P3–F4": 1.57, "P3–F5": 1.56, "Ir1–P7": 2.27, "F6–P7": 1.57, "P7–F8": 1.56, "P7–F9": 1.56, "Ir1–P11": 2.28, "F10–P11": 1.56, "P11–F12": 1.56, "P11–F13": 1.57, "Ir1–P15": 2.26, "F14–P15": 1.55, "P15–F16": 1.57, "P15–F17": 1.56, "Ir1–H18": 1.92}, "bader_charge_e": 0.35, "bader_charges_e": {"Ir1": -0.1, "F2": -0.78, "P3": 2.5, "F4": -0.78, "F5": -0.79, "F6": -0.78, "P7": 2.51, "F8": -0.79, "F9": -0.79, "F10": -0.79, "P11": 2.51, "F12": -0.79, "F13": -0.79, "F14": -0.79, "P15": 2.5, "F16": -0.79, "F17": -0.79}, "work_function_eV": {"the_layer_alone": 6.11, "with_it": 5.07}, "wavenumbers_cm-1": "70i 10 14 17 39 44 50 52 58 63 63 79 106 109 134 143 169 175 187 193 202 205 208 211 229 252 256 256 331 340 345 362 363 376 380 385 478 479 486 513 676 818 823 825 845 856 858 877 880 887 903 904 918 1049", "to_the_nearest_spectators_Å": ["F2–O(l) 2.89", "F14–O(l) 3.01", "F5–O(l) 3.17"], "structure_Å": "Ir1 0.00 0.00 3.02; F2 0.38 -3.27 3.49; P3 -0.59 -2.08 3.68; F4 -0.80 -2.20 5.24; F5 -1.94 -2.71 3.23; F6 -2.41 0.60 5.03; P7 -2.14 0.60 3.49; F8 -2.66 2.03 3.17; F9 -3.34 -0.29 3.06; F10 2.71 -2.00 3.00; P11 2.16 -0.60 3.41; F12 3.36 0.32 3.01; F13 2.46 -0.68 4.95; F14 2.04 2.61 3.43; P15 0.57 2.13 3.55; F16 0.33 2.47 5.07; F17 -0.20 3.34 2.94; H18 -0.31 -0.14 1.13; Ir(s) -0.58 -1.58 -0.09; Ir(s) 0.80 0.80 -0.05; O(l) -0.59 -4.79 1.23; O(l) 2.04 4.66 1.23; O(l) -3.37 -4.71 1.23"}}, "notes": ["On the clean face's lowest proposed path DFT found no saddle, as it only falls towards the products, so there is no top to compare.", "Some of the clean face's values are from a cell of another width.", "Where a top lies below the reactants or the products, the barrier is only the rise to the higher of those.", "In RPBE the reactant lies above the free molecule at this structure, so barriers and rates from that state mean little there."], "doubts": ["The barrier to getting through the layer from the gas has no estimate here, and may be what limits this step.", "Some of these results are doubtful; see the notes after them."], "notes_on_the_results": {"doubts": ["In rev-vdW-DF2 2 of 4 starts of IrH(PF3)4* on the clean face didn't stay as they were. The lowest of those became Ir(PF3)3* + PF3* + H*, 3.30 eV below the given state, which may be short-lived.", "Ir(PF3)4* has a pose 0.34 eV lower in rev-vdW-DF2 that counts as broken, though its P–F distance is only 2.47 Å, so its energy depends on where a bond is taken to end.", "In rev-vdW-DF2 4 of 5 starts of Ir(PF3)4* didn't stay as they were. The lowest of those became Ir(PF2)(PF3)2* + PF3* + F*, 1.97 eV below the given state, which may be short-lived.", "In rev-vdW-DF2 1 of 3 starts of Ir(PF3)4* on the clean face didn't stay as they were. The lowest of those became Ir(PF2)(PF3)2* + PF3* + F*, 1.99 eV below the given state, which may be short-lived."]}, "run_times": ["a search for a fragment's layers with the learned potential PET-MAD (179 atoms): 2,130 s on 16 vCPUs (AMD EPYC).", "anneals by molecular dynamics, and relaxations with a learned potential, and not DFT (158 atoms): 141 s on one shared H100.", "relaxations with a learned potential, and not DFT (158 atoms): 1 s on one shared H100.", "rev-vdW-DF2 relaxation of a slab in our DFT code, 4 runs (158 atoms): 162 to 243 s each on 16 vCPUs (AMD EPYC).", "a run of our DFT code that needed more memory, 3 runs (158 to 176 atoms): 214 to 350 s each on 16 vCPUs (AMD EPYC).", "rev-vdW-DF2 single point on a slab in our DFT code, with a search for lower electronic states, 3 runs (158 to 176 atoms): 667 to 1,014 s each on 32 vCPUs (AMD EPYC).", "a search for a fragment's poses with the learned potential PET-MAD (168 atoms): 2,019 s on 16 vCPUs (AMD EPYC).", "a search for a step's saddles with the learned potential PET-MAD, 2 runs (168 to 176 atoms): 4,632 to 5,180 s each on 16 vCPUs (AMD EPYC, Intel Xeon).", "a search for a fragment's poses among spectators with the learned potential PET-MAD (176 atoms): 661 s on 16 vCPUs (Intel Xeon).", "rev-vdW-DF2 search for a saddle and its ends in our DFT code, with the learned potential PET-MAD choosing the steps (176 atoms): 12,831 s on 16 vCPUs (Intel Xeon).", "r²SCAN+rVV10 single point on a slab in our DFT code, with a search for lower electronic states, 2 runs (158 to 176 atoms): 910 to 2,049 s each on 16 vCPUs (AMD EPYC, Intel Xeon).", "optB88-vdW single point on a slab in our DFT code, with a search for lower electronic states, 2 runs (158 to 176 atoms): 202 to 325 s each on 16 vCPUs (AMD EPYC).", "RPBE single point on a slab in our DFT code, with a search for lower electronic states, 2 runs (158 to 176 atoms): 229 to 358 s each on 16 vCPUs (AMD EPYC, Intel Xeon).", "rev-vdW-DF2 single point on a slab in our DFT code, with a search for lower electronic states (158 atoms): 134 s on 16 vCPUs (AMD EPYC).", "rev-vdW-DF2 force constants of an adsorbate by finite differences in our DFT code, 3 runs (176 atoms): 2,219 to 5,772 s each on 16 vCPUs (AMD EPYC, Intel Xeon)."]}